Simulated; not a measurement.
{"formula": "BaMn2P2", "space_group": "I4/mmm", "property": "sound speeds, the Debye temperature, and rough estimates of the thermal conductivity", "method": {"name": "Christoffel's equation for sound, starting from the crystal as relaxed in rev-vdW-DF2", "program": "VASP 6.6.1", "run_in": "rev-vdW-DF2", "by_quantity": ["Debye temperature, longitudinal speed of sound, transverse speed of sound: rev-vdW-DF2, from the elastic constants"], "in_general": "The elastic constants, from strained cells in the ground state's own method, give the speeds and the Debye temperature. Cahill's model gives the conductivity of a glass, and Slack's formula a rough one for the crystal, with no scattering calculated and the anharmonicity guessed from Poisson's ratio. In our test on 51 measured crystals, with r²SCAN's elastic constants, Slack's was typically off by a factor of 2.6, either way. The ground state's own program gives the stresses. Our own scripts fit the elastic constants to them, and apply the published formulas."}, "structure": {"cell": {"a": 3.776, "c": 12.746}, "sites": [["Ba", "2a", 0, 0, 0], ["Mn", "4d", 0, 0.5, 0.25], ["P", "4e", 0, 0, 0.3488]], "relaxed_in": "rev-vdW-DF2", "starting_structure": "a measured one from the Crystallography Open Database"}, "values": {"longitudinal_sound_speed_of_a_polycrystal_in_km/s": 5.29, "shear_sound_speed_of_a_polycrystal_in_km/s": 2.98, "Debye_mean_of_the_sound_speeds_in_km/s": 3.28, "highest_sound_speed_in_any_direction_in_km/s": 5.86, "lowest_sound_speed_in_any_direction_in_km/s": 2.47, "acoustic_impedance_of_a_polycrystal_in_MRayl": 29.9, "Debye_temperature_from_the_elastic_constants_in_K": 371, "least_lattice_thermal_conductivity_at_300_K_by_Cahill's_model_in_W/(m_K)": 0.82, "lattice_thermal_conductivity_at_300_K_by_Slack's_formula_in_W/(m_K)": null}, "notes_on_the_results": {"notes": ["Sound, from the elastic constants by VASP's rev-vdW-DF2: in a polycrystal 5.29 km/s lengthwise and 2.98 in shear, from a bulk modulus of 91.4 GPa, a shear modulus of 50.0 GPa and a density of 5.65 g/cm³. Its acoustic impedance is 29.9 MRayl.", "The three waves' speeds in km/s are 5.15, 3.82 and 3.10 along a; 4.63, 3.10 and 3.10 along c. Over all directions they range from 2.47 to 5.86.", "Debye temperature: 371 K, from a mean speed of 3.28 km/s, which is over the single crystal's directions and weights the slowest waves most.", "Cahill's model gives 0.82 W/(m K) at 300 K for the conductivity that its lattice would have as a glass, which is roughly the least that it could have.", "In rev-vdW-DF2 it is a metal, whose electrons carry and scatter heat, so Slack's estimate is left out."]}, "run_times": {"this_calculation": ["The learned potential PET-OMat, finite-difference Hessian to precondition DFT's relaxation, 5 runs (5 atoms): 7 to 9 s each on 4 vCPUs (AMD EPYC), summing to 40 s.", "VASP, rev-vdW-DF2 relaxation in a fixed cell for the elastic constants, 5 runs (5 atoms, 18×18×18 k-mesh, spin-polarised): from 14 min to 2.2 h (both of those: 3 steps) on 16 vCPUs, summing to 6.4 h.", "Together these used 103 vCPU-hours."]}}